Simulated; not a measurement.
{"formula": "SrNiRhAl5", "space_group": "Imm2", "property": "orbital make-up of the electronic states", "method": {"name": "r²SCAN, with Löwdin's projections of the states", "program": "our DFT code", "known_error": "In our tests on 61 crystals, our DFT code and VASP agreed within 0.05 eV on a centre and 1 point on a share nine times in ten, but another choice of orbitals often changes a share by 10 to 60% of itself, and typically moves a centre by 0.1 eV, or by 0.3 for an early metal's d and 0.7 for a metal's p."}, "notes": ["Our DFT code projects the states on free atoms' orbitals, made orthogonal by Löwdin's method, and our own script averages over energy, so counts and shares are approximate.", "A shell's centre is the mean energy of the middle 80% of its filled states, over all its element's atoms, and its marks are the means around their 10% and 90% points. Its count includes its share of the bonds, so a formally empty shell has one too.", "Energies are from the Fermi level, and states are counted down to −12 eV, or −17 for Al 3p. A shell may have gaps between its marks, so its centre is a mean and needn't be a level. Weight in a distant band can pull a mark far out, and the centre too.", "Densities of states are of both spins, and are converged to about 5%, except beside narrow peaks and in dips. Those at the Fermi level are averaged over about 0.1 eV, so beside a steep edge they take in its tail.", "The rest of the states lies in shells that aren't named, such as most elements' outer s, or in no orbital, as between the atoms. Most metals' empty p shells aren't projected on, so their neighbours' counts and shares take in part of that weight.", "The empty d shell of Sr is projected on for the shares, and not for the counts.", "The d shell of Sr is wide enough to take in part of the neighbours' states, so its weight at the Fermi level can be too high."], "values": {"filled_shells": {"Ni 3d": {"electrons_per_atom": 8.9, "centre_eV": -2.21, "lower_mark_eV": -3.3, "upper_mark_eV": -1.1}, "Rh 4d": {"electrons_per_atom": 8.6, "centre_eV": -3.06, "lower_mark_eV": -4.7, "upper_mark_eV": -1.4}, "Al 3p": {"electrons_per_atom": 2.2, "centre_eV": -3.17, "lower_mark_eV": -7.0, "upper_mark_eV": -0.5}}, "states_at_the_fermi_level_per_eV_per_atom": 0.39, "mean_states_per_eV_per_atom_in_ranges_from_the_fermi_level": {"−1.5 to 0 eV": 0.55, "−0.3 to 0 eV": 0.41, "0 to 0.3 eV": 0.36, "0 to 1.5 eV": 0.28}, "shares_at_the_fermi_level_percent": {"Al 3p": 52, "Rh 4d": 13, "Sr 4d": 12, "Ni 3d": 11, "the rest": 13}, "states_at_the_fermi_level_per_eV_per_atom_of_its_element": {"Sr 4d": 0.36, "Ni 3d": 0.35, "Rh 4d": 0.4, "Al 3p": 0.33}}, "structure": {"cell": {"a": 4.051, "b": 7.189, "c": 9.919}, "sites": [["Sr", "2a", 0, 0, 0], ["Ni", "2b", 0, 0.5, 0.2368], ["Rh", "2b", 0, 0.5, 0.7717], ["Al", "2b", 0, 0.5, 0.0088], ["Al", "4d", 0, 0.1841, 0.6669], ["Al", "4d", 0, 0.1928, 0.3396]], "relaxed_in": "r²SCAN", "starting_structure": "a calculated one from the Open Quantum Materials Database"}, "ground_state": {"method": "r²SCAN", "program": "our DFT code", "energy_above_hull_meV_per_atom": 26, "magnetic_order": "none"}, "notes_on_the_results": {"notes": ["Within 1.5 eV of the Fermi level the density of states, per eV and atom and averaged over about 0.1 eV, is highest (0.68) at −1.00 eV. Within 1.5 eV of the Fermi level it is lowest (0.24) at +0.50 eV."]}, "run_times": {"this_property": ["Our DFT code, r²SCAN single point with density of states, 2 runs (8 atoms, 10×10×10 k-mesh, 19×19×19 k-mesh for the density of states): 64 to 74 s each on 16 vCPUs (AMD EPYC).", "Of these, the runs added for the analysis of the shells (methods run: r²SCAN) used 17 vCPU-minutes.", "Of these, the runs added for the analysis of the Fermi level (methods run: r²SCAN) used 20 vCPU-minutes.", "A calculation may also rest on runs that weren't added for it."]}}